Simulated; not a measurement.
{"formula": "CsYbTe4", "space_group": "P4/nbm", "property": "electric field gradients and quadrupole couplings", "method": {"name": "r²SCAN+rVV10", "program": "dft", "known_error": "In our tests on 74 crystals, none a known magnet or with a U, 83 quadrupole couplings lay typically 10% from the measured ones, but small ones can be far off, and in four salts with nearly degenerate d orbitals Fe's Mössbauer splittings were mostly 1.6 to 3 times too large."}, "notes": ["The gradients are for atoms at rest. Vzz is the tensor's principal value of largest size. A coupling is the size of eQVzz/h, for the isotope's tabulated quadrupole moment Q (Stone, IAEA, INDC(NDS)-0833, 2021).", "Spin–orbit coupling is left out, which can move the gradients at and beside Yb and Te. In our tests it moved some heavy elements' by next to nothing, and Bi's in Bi₂Se₃ by over half.", "The gradients are those of the magnetic state, whose order, uneven filling of the orbitals or slight distortion can give a site a gradient or an asymmetry that the structure's symmetry forbids. Where it makes a site's atoms differ, the largest is given. An NQR line leaves out the hyperfine field of that order, which would split it.", "The remaining notes are on the crystal's structure and ground state.", "r²SCAN binds trivalent Yb too weakly, by about 0.6 eV for each Yb atom beyond its usual error, and divalent YbCl₂ by 0.4, in our tests against measurement. It also puts Yb's filled 4f levels too high, which narrows the gap of a compound of divalent Yb or closes it.", "r²SCAN+rVV10 can give a metal moments that are too large, or that the real one lacks, and can choose the wrong order."], "caution": "Some of these results are doubtful; see the notes after them.", "structure": {"origin_choice": 2, "cell": {"a": 6.757, "c": 9.623}, "sites": [["Cs", "2a", 0.25, 0.25, 0], ["Yb", "2b", 0.25, 0.25, 0.5], ["Te", "8m", 0.104, 0.896, 0.3029]], "relaxed_in": "r²SCAN+rVV10", "starting_structure": "a guess, made by putting other elements into another crystal's structure, and relaxing or resizing it with learned potentials"}, "values": {"sites": {"Cs": {"Vzz_1e21_V_per_m2": -6.97, "asymmetry": 0.0, "Vzz_axis": "along c", "isotope": "133Cs", "quadrupole_coupling_size_MHz": 0.578, "highest_NQR_line_MHz": 0.124}, "Yb": {"Vzz_1e21_V_per_m2": null}, "Te": {"Vzz_1e21_V_per_m2": 65.4, "asymmetry": 0.54}}}, "ground_state": {"method": "r²SCAN+rVV10", "program": "dft", "energy_above_hull_meV_per_atom": 0, "magnetic_order": "antiferromagnetic"}, "notes_on_the_results": {"notes": ["In 10²¹ V/m², Vzz comes out as +1.14 (asymmetry 0.00) at Yb. That isn't given as a value, since the f shell may be partly filled, and this calculation can't be relied on for which of its orbitals are filled.", "At Te, a coarser mesh of k-points may change the gradient by up to a quarter, or by 0.04 × 10²¹ V/m² where it is small.", "The remaining notes are on the crystal's structure and ground state.", "With an open 4f shell on Yb, the crystal may really have a gap: in our tests r²SCAN left none in NaYbS₂, to which HSE06 gave 2.2 eV."]}, "run_times": {"this_property": ["r²SCAN+rVV10 single point with electric field gradients, 2 runs (12 atoms, spin-polarised): 7.1 min (216 k-points) and 7.6 min (490 k-points) on 16 vCPUs (Intel Xeon)."]}}